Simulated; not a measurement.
{"formula": "AgBiW2O8", "space_group": "C2/m", "property": "quasiparticle band gap", "method": {"name": "G₀W₀ from r²SCAN with the DFT code's correction for the incomplete basis, without phonons or spin–orbit coupling, but for the values that name the coupling", "program": "The DFT code, with the basis correction from", "known_error": "In our tests on 29 compounds of Ag, G₀W₀ from r²SCAN with the basis correction and the self-energy's diagonal alone missed 16 measured band gaps by 0.2 eV on average (by 7% in the median) and by 0.4 at worst, and was too wide in 4 and too narrow in 12. It lay from 0.27 eV below to 0.70 eV above the 13 measured optical gaps, which excitons can lower, and differed from them by 9% in the median. Spin–orbit coupling was included in those tests."}, "notes": ["For the gap with spin–orbit coupling, each band edge is moved as the coupling moves it in r²SCAN.", "Excitons absorb light below this gap: by some tens of meV in a covalent semiconductor, by up to several tenths of an eV in an oxide, and by 1 to 4 eV where molecular ions or separate groups, such as NO₂⁻ or VO₄³⁻, hold them.", "Coordinates of k are in the reciprocal axes of the conventional cell."], "caution": "Some of these results are doubtful; see the notes after them.", "values": {"band_gap_eV": 4.42, "gap_type": "indirect", "valence_top_at": "zone-boundary point k = (1, 0, −0.5)", "conduction_bottom_at": "zone-boundary point k = (0, 1, 0)", "least_direct_gap_eV": 4.52, "least_direct_gap_at": "near k = (0.75, 0, −0.67)", "numerical_error_eV": 0.25, "quasiparticle_weight_at_valence_top": 0.76, "quasiparticle_weight_at_conduction_bottom": 0.79, "gap_between_the_same_states_in_r²SCAN_eV": 2.96, "gap_between_the_same_states_with_bare_exchange_eV": 12.3, "band_gap_with_spin_orbit_eV": 3.92, "least_direct_gap_with_spin_orbit_eV": 4.04}, "structure": {"cell": {"a": 10.181, "b": 11.058, "c": 7.271, "beta": 128.21}, "sites": [["Ag", "4i", 0.1973, 0, 0.5128], ["Bi", "4g", 0, 0.2147, 0], ["W", "4h", 0, 0.3412, 0.5], ["W", "4i", 0.2838, 0, 0.0199], ["O", "4i", 0.0596, 0, 0.8402], ["O", "4i", 0.4798, 0, 0.66], ["O", "8j", 0.0547, 0.2437, 0.3631], ["O", "8j", 0.1732, 0.3752, 0.0956], ["O", "8j", 0.2231, 0.3789, 0.7644]], "relaxed_in": "r²SCAN", "starting_structure": "a calculated one from the Materials Project"}, "ground_state": {"method": "r²SCAN", "program": "dft", "energy_above_hull_meV_per_atom": 0, "band_gap_eV": 2.92, "band_gap_with_spin_orbit_eV": 2.42, "magnetic_order": "none"}, "notes_on_the_results": {"notes": ["In r²SCAN the valence-band top is at a point near k = (0.58, 0, −0.47), where G₀W₀'s band is too near its own top to tell which is higher.", "In r²SCAN the conduction-band bottom is at a point near k = (0.75, 0, −0.67), where G₀W₀'s band is too near its own bottom to tell which is lower.", "On 16 k-points, with the screening and the empty bands cut off at 100 eV, G₀W₀'s gap is an unconverged 4.15 eV between the final edge states. Extrapolating the mesh, from 8 and 16 points, changes that by −0.01 eV. The DFT code's own correction for the incomplete basis, taken from two further runs on that finer mesh, one without it and one with it and with the program's own choice of bands and screening cutoff, changes it by +0.28 eV. The numerical error is about ±0.25 eV, mostly from the basis. The basis's share of that error isn't measured for this crystal, but is taken as 40% of the correction, and at least 0.25 eV.", "The compact d levels of Ag converge very slowly with the basis in GW, so where they form a band edge, the gap rests on the DFT code's correction for that basis, and may be off by a few tenths of an eV.", "As is usual, this G₀W₀ takes only the self-energy's diagonal, and linearises the quasiparticle equation. The weights Z are from the runs without the basis correction.", "The DFT code gives the quasiparticle levels and their correction for the basis, and our own scripts extrapolate them in k-points and interpolate them onto a denser mesh of k-points."]}, "run_times": {"this_property": ["G₀W₀@r²SCAN quasiparticle energies with their ground state (24 atoms, 2×2×2 k-mesh, 840 bands, 100 eV screening cutoff): 76 s on 4 vCPUs (Intel Xeon).", "G₀W₀@r²SCAN quasiparticle energies with their ground state (24 atoms, 16 k-points, 840 bands, 100 eV screening cutoff): 18 s on 16 vCPUs (AMD EPYC).", "r²SCAN single point with band energies, 2 runs (24 atoms, 32 k-points, bands at 3 k-points): 23 to 24 s each on 4 vCPUs (Intel Xeon).", "G₀W₀@r²SCAN quasiparticle energies without the basis correction, with their ground state (24 atoms, 16 k-points, 840 bands, 100 eV screening cutoff): 3.5 min on 4 vCPUs (Intel Xeon).", "G₀W₀@r²SCAN quasiparticle energies with the basis correction, with their ground state (24 atoms, 16 k-points, 575 bands, 101 eV screening cutoff): 3.5 min on 4 vCPUs (Intel Xeon).", "r²SCAN+SOC single point with band energies (24 atoms, 32 k-points, with a search for the band edges over many further k-points): 40 s on 16 vCPUs (Intel Xeon).", "Together these used 51 vCPU-minutes."]}}